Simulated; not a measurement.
{"series": "Knocking Hf, kicked with one shared ligand, off amorphous HfO₂ with 6.7 OH per nm², along the normal, after a modification (8 in the cell, or 6.7 per nm²)", "what_changes": "the modifier, and with it the site", "about": "These values are gathered from the members' own records, and the series may have further members that aren't given here. A pair of members is compared in the methods that have both. The methods disagree on it if two put it in opposite orders, each by more than any stated margin, and it's otherwise too close to tell if one is within that margin. Signs are counted likewise. A percentage is null where the mean size is within the margin. Agreement between methods doesn't show that they're right.", "quantities": [{"quantity": "the least kick that takes it off, in eV", "methods_and_checks": ["Molecular dynamics in r²SCAN in VASP, on few k-points, with each threshold found to within 3%. Where surfaces are compared, each has one site, chosen for its few bonds to the host, and beside a foreign atom if any is. It needn't be the easiest site. A group's atoms all get the same velocity, and the threshold for a recoil of just one of them could be quite different. A sample was searched again in other functionals. Three thresholds in r²SCAN were checked against electron-beam damage. A threshold's largest part is the energy to free an atom, which was checked by 24 elements' cohesive energies, without zero-point or spin–orbit terms. In r²SCAN those are a mean of 0.36 eV (6%) off, and the differences between elements 0.51 eV (25%), of which 94% have the right sign. The three thresholds meet the marks that were set beforehand, and those differences miss theirs, of 20%. Neither check has a surface of this sort, so it's unchecked."], "members": [{"member": "OH replaced by Br: HfBr from atom 80, with 6 bonds to Br, Hf and O", "note": "Hf₂Br₄O₂ leaves. It probably has to squeeze past another atom. After a weaker kick it comes back while moving fast sideways, and might then bounce off. Its own record lists doubts.", "r²SCAN": 24.5}, {"member": "OH replaced by Cl: HfCl from atom 80, with 7 bonds to Cl, Hf and O", "note": "HfCl₄ leaves. Its own record lists doubts.", "r²SCAN": 15.2}, {"member": "OH replaced by F: HfF from atom 87, with 7 bonds to F, Hf and O", "note": "HfF₃O leaves. It probably has to squeeze past another atom. Its own record lists doubts.", "r²SCAN": 25.3}]}, {"quantity": "the frozen removal energy, in eV", "methods_and_checks": ["In VASP, on few k-points. The energy to take the kicked atoms far away with every atom frozen, theirs and the slab's, as single points on the r²SCAN structure. The slab and the free atoms are each neutral, and each the lowest that a few starting spins led to. The other methods start from r²SCAN's electronic states, and only rVV10 has long-range dispersion. Nothing relaxes, so it's more than a desorption energy. It can't be measured."], "members": [{"member": "OH replaced by Br: HfBr from atom 80, with 6 bonds to Br, Hf and O", "note": "Its own record lists doubts.", "r²SCAN": 19.73, "r²SCAN+rVV10": 20.23, "PBEsol": 19.46, "RPBE": 17.14, "HSE06": 19.69}, {"member": "OH replaced by Cl: HfCl from atom 80, with 7 bonds to Cl, Hf and O", "note": "Its own record lists doubts.", "r²SCAN": 19.06, "r²SCAN+rVV10": 19.53, "PBEsol": 18.96, "RPBE": 16.47, "HSE06": 19.07}, {"member": "OH replaced by F: HfF from atom 87, with 7 bonds to F, Hf and O", "note": "Its own record lists doubts.", "r²SCAN": 21.75, "r²SCAN+rVV10": 22.13, "PBEsol": 21.36, "RPBE": 18.91, "HSE06": 21.65}], "agreement": {"margin": 0.1, "all methods": {"on_each_member's_sign": {"agree": 3, "disagree": 0}, "on_each_pair's_order": {"agree": 3, "disagree": 0}}, "r²SCAN+rVV10 against r²SCAN": {"on_each_member's_sign": {"agree": 3, "disagree": 0}, "on_each_pair's_order": {"agree": 3, "disagree": 0}, "mean_difference": 0.45, "mean_absolute_difference_as_percent_of_the_mean_size": 2.2, "mean_absolute_difference_in_changes_between_members_as_percent_of_their_mean_size": 4.5}, "PBEsol against r²SCAN": {"on_each_member's_sign": {"agree": 3, "disagree": 0}, "on_each_pair's_order": {"agree": 3, "disagree": 0}, "mean_difference": -0.253, "mean_absolute_difference_as_percent_of_the_mean_size": 1.3, "mean_absolute_difference_in_changes_between_members_as_percent_of_their_mean_size": 10.8}, "RPBE against r²SCAN": {"on_each_member's_sign": {"agree": 3, "disagree": 0}, "on_each_pair's_order": {"agree": 3, "disagree": 0}, "mean_difference": -2.67, "mean_absolute_difference_as_percent_of_the_mean_size": 13.2, "mean_absolute_difference_in_changes_between_members_as_percent_of_their_mean_size": 9.3}, "HSE06 against r²SCAN": {"on_each_member's_sign": {"agree": 3, "disagree": 0}, "on_each_pair's_order": {"agree": 3, "disagree": 0}, "mean_difference": -0.0433, "mean_absolute_difference_as_percent_of_the_mean_size": 0.2, "mean_absolute_difference_in_changes_between_members_as_percent_of_their_mean_size": 4.1}}}]}